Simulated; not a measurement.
{"formula": "ZrIrSi", "space_group": "Pnma", "property": "Bader charges", "method": {"name": "r²SCAN, with Bader's analysis of the density", "program": "our DFT code", "known_error": "In our tests on over 100 crystals, our DFT code's and VASP's mean charges of an element differed by 0.01 e in the median, and by about 0.3 e at most, in perchlorates, where our DFT code's match a calculation with all the electrons."}, "notes": ["A Bader charge is not an oxidation state: in a salt it's usually smaller, and in an alloy it also counts how the atoms share the space.", "Our own script averages the atoms' charges, and gives any maximum of the density on a bond between two like atoms of a non-metal or metalloid to those atoms.", "Electrons between the atoms, as in an electride, count as an atom's unless the density has a maximum there.", "The values leave out spin–orbit coupling."], "values": {"mean_charges_e": {"Zr": 1.68, "Ir": -1.79, "Si": 0.12}, "mean_basin_volumes_Å3": {"Zr": 13.2, "Ir": 21.8, "Si": 13.2}}, "structure": {"cell": {"a": 6.569, "b": 3.961, "c": 7.395}, "sites": [["Zr", "4c", 0.0172, 0.25, 0.1825], ["Ir", "4c", 0.1509, 0.25, 0.5662], ["Si", "4c", 0.2794, 0.25, 0.8827]], "relaxed_in": "r²SCAN", "starting_structure": "a calculated one from the Materials Project"}, "ground_state": {"method": "r²SCAN", "program": "our DFT code", "energy_above_hull_meV_per_atom": 0, "magnetic_order": "none"}, "run_times": {"this_property": ["Our DFT code, r²SCAN single point with Bader charges (12 atoms, 450 k-points): 64 s on 4 vCPUs (AMD EPYC)."]}}